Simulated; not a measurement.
{"formula": "CeNi2Al3", "space_group": "P6/mmm", "property": "sound speeds, the Debye temperature, and rough estimates of the thermal conductivity", "method": {"name": "Christoffel's equation for sound, starting from the crystal as relaxed in revPBE+D3", "program": "dft", "run_in": "revPBE+D3", "by_quantity": ["Debye temperature, longitudinal speed of sound, transverse speed of sound: revPBE+D3, from the elastic constants"], "in_general": "The elastic constants, from strained cells in the ground state's own method, give the speeds and the Debye temperature. Cahill's model gives the conductivity of a glass, and Slack's formula a rough one for the crystal, with no scattering calculated and the anharmonicity guessed from Poisson's ratio. In our test on 51 measured crystals, with r²SCAN's elastic constants, Slack's was typically off by a factor of 2.6, either way. The ground state's own program gives the stresses. Our own scripts fit the elastic constants to them, and apply the published formulas."}, "structure": {"cell": {"a": 5.194, "c": 3.99}, "sites": [["Ce", "1a", 0, 0, 0], ["Ni", "2c", "1/3", "2/3", 0], ["Al", "3g", 0.5, 0, 0.5]], "relaxed_in": "revPBE+D3", "starting_structure": "a calculated one from the Materials Project"}, "values": {"longitudinal_sound_speed_of_a_polycrystal_in_km/s": 6.23, "shear_sound_speed_of_a_polycrystal_in_km/s": 3.71, "Debye_mean_of_the_sound_speeds_in_km/s": 4.1, "highest_sound_speed_in_any_direction_in_km/s": 6.45, "lowest_sound_speed_in_any_direction_in_km/s": 3.55, "acoustic_impedance_of_a_polycrystal_in_MRayl": 37.5, "Debye_temperature_from_the_elastic_constants_in_K": 490, "least_lattice_thermal_conductivity_at_300_K_by_Cahill's_model_in_W/(m_K)": 1.05, "lattice_thermal_conductivity_at_300_K_by_Slack's_formula_in_W/(m_K)": null}, "notes_on_the_results": {"notes": ["Sound, from the elastic constants by the DFT code's revPBE+D3: in a polycrystal 6.23 km/s lengthwise and 3.71 in shear, from a bulk modulus of 123 GPa, a shear modulus of 83.1 GPa and a density of 6.03 g/cm³. Its acoustic impedance is 37.5 MRayl.", "The three waves' speeds in km/s are 5.98, 3.95 and 3.55 along a; 6.39, 3.95 and 3.95 along c. Over all directions they range from 3.55 to 6.45.", "Debye temperature: 490 K, from a mean speed of 4.10 km/s, which is over the single crystal's directions and weights the slowest waves most.", "Cahill's model gives 1.05 W/(m K) at 300 K for the conductivity that its lattice would have as a glass, which is roughly the least that it could have.", "In revPBE+D3 it is a metal, whose electrons carry and scatter heat, so Slack's estimate is left out."]}, "run_times": {"this_calculation": ["revPBE+D3 relaxation in a fixed cell for the elastic constants, 4 runs (6 atoms, 2,873 k-points): from 3 s (1 step) to 28 s (3 steps) on 16 vCPUs (AMD EPYC), summing to 59 s."]}}